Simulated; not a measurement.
{"formula": "Li2NiCoF6", "space_group": "R3", "property": "band gap", "method": {"name": "HSE06, without phonons or spin–orbit coupling", "program": "dft", "known_error": "In our tests on 44 magnetic insulators of 3d metals, HSE06 missed the measured gap, mostly an edge of absorption, by 0.7 eV on average, and was usually too wide."}, "notes": ["The least direct gap is taken within one spin.", "HSE06's band edges were sought on its k-mesh, at points where the ground state's bands lie at or near their edges, and where its own levels pointed to a narrower gap. So a place that symmetry doesn't fix is usually taken from those bands, and is only rough.", "Excitations within a partly filled d shell can absorb light far below this gap.", "Coordinates of k are in the reciprocal axes of the conventional cell.", "The remaining notes are on the crystal's structure and ground state.", "r²SCAN+U can choose the wrong magnetic order, or give one to a crystal that really has none."], "values": {"band_gap_eV": 5.18, "gap_type": "indirect, but nearly direct", "valence_top_at": "near k = (0, 0, 0.46)", "conduction_bottom_at": "near k = (0.29, 0.33, 0.33)", "least_direct_gap_eV": 5.2, "least_direct_gap_at": "zone-boundary point k = (0, 0.5, 1)", "sizes_of_the_largest_moments_within_atomic_spheres_μB": {"Co": 2.64, "Ni": 1.75}}, "structure": {"cell": {"a": 5.066, "c": 13.758}, "sites": [["Li", "3a", 0, 0, 0], ["Li", "3a", 0, 0, 0.4979], ["Ni", "3a", 0, 0, 0.7031], ["Co", "3a", 0, 0, 0.2065], ["F", "9b", 0.0228, 0.6702, 0.7755], ["F", "9b", 0.0234, 0.3608, 0.2761]], "relaxed_in": "r²SCAN+U (U = 2.4 eV on Ni and 2.3 eV on Co)", "starting_structure": "a calculated one from the Alexandria database"}, "ground_state": {"method": "r²SCAN+U", "program": "dft", "energy_above_hull_meV_per_atom": 14, "band_gap_eV": 4.0, "magnetic_order": "ferrimagnetic"}, "notes_on_the_results": {"notes": ["Both edges belong to the minority spin."]}, "run_times": {"this_property": ["HSE06 single point with band energies (10 atoms, 4×4×4 k-mesh, bands at 2 k-points, spin-polarised): 33 s on 16 vCPUs (Intel Xeon)."]}}